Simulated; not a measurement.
{"material": "amorphous As₃₃S₃₉Se₂₈", "nominal_atomic_percent": {"As": 33.0, "S": 39.0, "Se": 28.0}, "how_its_cells_were_made": "A learned potential (a NEP) cooled 6 melts of about 100 atoms (starting temperature 1200 K) at 0.7 K/ps, under 0.3 GPa, and another, PET-MAD, annealed them. VASP, in r²SCAN+rVV10 without spin, then relaxed each glass's atoms and volume at 0 K. The melts were cooled under a load, which was chosen to bring six trial glasses near their measured densities. So fast a quench leaves more disorder than a real glass has, and the composition may really crystallise or unmix.", "cells": 6, "density": {"method": "The volume that VASP's r²SCAN+rVV10 gave after the learned potential's quench.", "known_error": "It was about 4% under the measured density in 32 chalcogenide glasses and films.", "g_per_cm3": 3.52}, "thermal_conductivity": {"method": "Calculated by the harmonic theory of Allen and Feldman, in r²SCAN+rVV10 without spin, by our plane-wave PAW DFT code. That relaxed each cell's atoms again at its volume, to 0.003 eV/Å, and found its force constants by perturbation theory, at 300 eV and Γ. They were interpolated to 4×4×4 wavevectors, with the long-ranged forces of the Born charges. Those forces are left out in cells 1, 2 and 4, and the levels there are smeared by 0.05 eV. A mode's diffusivity sums its couplings to the others by the heat flux, and we gave that sum's delta function a Gaussian's standard deviation of 0.46 to 0.52 meV, which is four spacings of the lower half of the modes. The modes have Bose–Einstein statistics, and the structure is frozen at every temperature. Anharmonicity, the long free paths of sound waves, any electrons' heat and a film's interfaces are left out.", "known_error": "It usually reads low, and it failed its check on changes. For about 35 chalcogenide glasses and films at room temperature, it gave a median of about 0.75 of the measured value, and 0.6 to 1.15 for eight in ten. Most bulk selenides read about 0.7, as did Ge₂Sb₂Te₅, the best-measured film, while one laboratory's films and two Te-rich glasses mostly read high. It followed the changes among bulk Ge–Ga–Se glasses, but among like tellurides it did worse than assuming none. Other temperatures are unchecked, and many such glasses soften or crystallise below 600 K.", "numerical_tests": "In tests on about ten chalcogenide cells, another k-point moved the value at 300 K by up to 4%, and the recommended 500 eV by about 1% at most. Leaving out the Born charges' forces lowered it by 2 to 6%. VASP's force constants, with our own sum, gave 7% more in one cell. Twice the atoms moved GeSe₂'s by −1 ± 3%.", "cautions": ["Some of these results are doubtful; see the notes after them."], "at_300_k_w_per_m_k": 0.141, "its_standard_error_over_the_cells": 0.003, "by_cell_at_300_k_w_per_m_k": {"1": 0.137, "2": 0.137, "3": 0.131, "4": 0.15, "5": 0.144, "6": 0.145}, "thermal_diffusivity_at_300_k_mm2_per_s": 0.103, "by_temperature_w_per_m_k": {"100 K": 0.126, "150 K": 0.134, "200 K": 0.138, "250 K": 0.14, "300 K": 0.141, "400 K": 0.142, "500 K": 0.142, "600 K": 0.143}, "notes_on_the_results": {"cautions": ["In cell 4, some interpolated modes away from Γ are imaginary, and are left out.", "Cell 1: Its response to a field was very uneven, or off by over 10% by the program's estimate, so it was run again without the field."]}}, "minimum_thermal_conductivity": {"method": "Cahill and Pohl's formula, for comparison, with the speeds of sound from Voigt's averages of VASP's r²SCAN+rVV10 elastic constants. For those a learned potential proposed how the ions follow a strain.", "known_error": "It reads high. For about 35 chalcogenides, the value at 300 K was a median 1.3 times the measured one, and 1.1 to 2.1 for eight in ten. Such cells' Young's moduli average about 14% under the measured ones, so the speeds are probably a little low.", "longitudinal_and_transverse_speeds_km_per_s": [2.27, 1.19], "at_300_k_w_per_m_k": 0.28, "at_high_temperature_w_per_m_k": 0.28}, "thermodynamics": {"method": "Our harmonic sums over the same r²SCAN+rVV10 modes of our DFT code, at constant volume.", "known_error": "They weren't checked against measurements. They leave out anharmonicity, expansion, the glass transition and the configurational entropy.", "heat_capacity_j_per_g_k": {"100 K": 0.258, "150 K": 0.32, "200 K": 0.354, "250 K": 0.375, "300 K": 0.387, "400 K": 0.401, "500 K": 0.408, "600 K": 0.411}, "vibrational_entropy_at_300_k_j_per_k_and_mole_of_atoms": 37.4, "zero_point_energy_mev_per_atom": 33.1}, "vibrations": {"method": "Our sums over the same harmonic r²SCAN+rVV10 modes and Allen–Feldman diffusivities of our DFT code, with the cells pooled. A participation ratio is 1 where all atoms share a mode's energy equally.", "known_error": "They weren't checked against measurements. In four cells of various glasses, VASP's wavenumbers agreed within about 5 cm⁻¹ (root mean square). So small a cell describes the lowest band poorly, and overstates a localised mode's participation ratio.", "columns": ["per cent of the modes", "their mean diffusivity in mm²/s", "per cent of the conductivity at 300 K", "their mean participation ratio at Γ", "per cent of the infrared intensity at Γ, by the Born charges of cells 3, 5 and 6"], "by_wavenumber_per_cm": {"0 to 50": [14.8, 0.304, 47.3, 0.43, 0.6], "50 to 100": [20.2, 0.155, 32.6, 0.41, 2.5], "100 to 150": [15.1, 0.072, 11.0, 0.31, 4.0], "150 to 200": [10.0, 0.028, 2.8, 0.14, 5.0], "200 to 250": [9.8, 0.019, 1.8, 0.09, 22.7], "250 to 300": [8.3, 0.014, 1.0, 0.07, 19.4], "300 to 350": [10.2, 0.027, 2.3, 0.1, 32.8], "350 to 400": [9.4, 0.014, 1.1, 0.07, 11.7], "400 to 450": [0.8, 0.001, 0.0, 0.02, 0.5], "450 to 500": [1.2, 0.0, 0.0, 0.02, 0.7], "500 to 550": [0.1, 0.0, 0.0, 0.02, 0.0]}}, "dielectric_response": {"method": "Perturbation theory in r²SCAN+rVV10 by our DFT code, on one shifted k-point, with the ions' part from the harmonic modes at Γ. One soft mode can dominate that part in a cell, so these are medians over cells 3, 5 and 6.", "known_error": "These weren't checked against measurements, and defect levels in a quenched cell's gap can inflate them. In 99 chalcogenide cells the electronic constant was a median 6% above that of a method in VASP, and the static one 9%.", "electronic_dielectric_constant": 6.28, "static_dielectric_constant": 8.24, "mean_born_charges_e": {"As": 1.75, "S": -0.99, "Se": -0.72}}, "run_times": ["r²SCAN+rVV10 relaxation, perturbation theory with a field and Allen–Feldman sums in our DFT code, 4 runs (97 to 103 atoms): 743 to 821 s each on 16 vCPUs (AMD EPYC).", "r²SCAN+rVV10 relaxation, perturbation theory and Allen–Feldman sums in our DFT code, 3 runs (97 to 103 atoms): 562 to 730 s each on 16 vCPUs (AMD EPYC)."]}